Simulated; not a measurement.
{"formula": "Ti6ZnSn", "space_group": "P-6m2", "property": "magnetic ground state among collinear orders", "method": {"name": "r²SCAN", "program": "dft", "known_error": "On metals with no moment on V to Ni or in an f shell in our tests, it told rightly whether a magnet has a net moment or is an antiferromagnet in 4 of 7, gave moments to 7 of 18 that have no magnetic order, and made weak magnets' moments several times too large. Its competing phases and elements may have used any of our builds. Put on one zero, their energies agreed within 0.13 meV per atom in nine of ten, but about one magnetic run in fifty ended in another state."}, "notes": ["The moments are spins alone, and a site's is that within a sphere whose radius is about 0.4 of its atom's shortest bond.", "A label such as Ti1 counts that element's sites, in the structure's order.", "The values with spin–orbit coupling rest on a further run, with no atom moved and the spins started along c. All the others leave it out.", "The polarisation is averaged over about 0.1 eV."], "caution": "Some of these results are doubtful; see the notes after them.", "values": {"magnetic_order": "ferrimagnetic", "kind_of_order_is_decided_in_this_method": false, "net_moment_μB_per_formula_unit": 0.07, "magnetisation_T": 0.006, "site_moments_μB": {"Ti1": -0.38, "Ti2": 0.39}, "spin_polarisation_at_fermi_level_percent": 4, "with_spin_orbit": {"sizes_of_spin_moments_μB": {"Ti": 0.39}, "net_spin_moment_μB_per_formula_unit": 0.08}, "without_it_on_the_same_k_points": {"sizes_of_spin_moments_μB": {"Ti": 0.39}, "net_spin_moment_μB_per_formula_unit": 0.08}, "list_of_orders": [{"order": "the ground state's order (spins opposed in none of the Ti2–Ti2 pairs at 2.86 Å, all of the Ti1–Ti2 pairs at 2.90 Å and none of the Ti2–Ti2 pairs at 2.93 Å)", "energy_meV_per_magnetic_atom": 0}, {"order": "spins opposed in none of the Ti2–Ti2 pairs at 2.86 Å, all of the Ti1–Ti2 pairs at 2.90 Å and 2/3 of the Ti2–Ti2 pairs at 2.93 Å (0.3 to 0.7 μB on only 2/3 of the Ti)", "energy_meV_per_magnetic_atom": 2.0}, {"order": "spins opposed in all of the Ti2–Ti2 pairs at 2.86 Å, none of the Ti1–Ti2 pairs at 2.90 Å and all of the Ti2–Ti2 pairs at 2.93 Å (0.4 μB on only 2/3 of the Ti)", "energy_meV_per_magnetic_atom": 3.0}]}, "structure": {"cell": {"a": 5.79, "c": 4.725}, "sites": [["Ti", "3j", 0.4999, 0.5001, 0], ["Ti", "3k", 0.8354, 0.1646, 0.5], ["Zn", "1a", 0, 0, 0], ["Sn", "1d", "1/3", "2/3", 0.5]], "relaxed_in": "r²SCAN", "starting_structure": "a calculated one from the Alexandria database"}, "ground_state": {"method": "r²SCAN", "program": "dft", "energy_above_hull_meV_per_atom": 30}, "notes_on_the_results": {"notes": ["Another order lies about as low in the rougher runs, and the net moment is small, so the kind of order isn't decided.", "By their coarse meshes of k-points, the list's energies can be several meV off.", "Spins are parallel out to 2.86 Å, and opposed in all of the Ti1–Ti2 pairs at 2.90 Å and in none of the Ti2–Ti2 pairs at 2.93 Å. DFT often gives a metal weak moments that the real one lacks, so this one's may not be real.", "This is the lowest state found from 14 collinear starts. The list's distances and energies, per Ti, are from rougher runs with fewer k-points, on the structure relaxed from parallel spins. Some spins of a parallel start turned over by themselves, so there is no relaxed parallel state to compare with. The list leaves out the state without moments, which lies at +4.3."]}}